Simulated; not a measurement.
{"formula": "HfZrCo2", "space_group": "P4/mmm", "property": "relaxed structure and formation energy", "method": {"name": "r²SCAN", "program": "dft", "known_error": "On magnetic metals in our tests, it missed measured formation enthalpies by 0.08 eV per atom and volumes by 2% on average. Its competing phases and elements may have used any of our builds. Put on one zero, their energies agreed within 0.13 meV per atom in nine of ten, but about one magnetic run in fifty ended in another state."}, "notes": ["A learned potential took the relaxation's first steps, and DFT finished it. No distortion of lower symmetry was looked for, except any that an order of spins or orbitals brings, so the crystal may be unstable against one.", "The values with spin–orbit coupling rest on a further run, with no atom moved and the spins started along c. All the others leave it out.", "The hull is built from a list of measured and predicted phases of these elements, in the same method. Most of those were relaxed by a learned potential and then loosely by DFT, which in a few left the potential's cell as it was.", "In our tests the cohesive energies of 22 transition metals missed by 0.4 eV per atom on average, and a compound carries its elements' errors in proportion.", "The states at the Fermi level are averaged over about 0.1 eV.", "The formation energy is relative to hcp Hf, ω-Zr (lower in r²SCAN than its usual form) and ferromagnetic fcc Co (lower in r²SCAN than its usual form).", "r²SCAN puts the magnetic metals Cr, Fe and Co too low in energy beside many of their compounds, so one that has been made can seem unstable, most of all where that element is among its competing phases. In our tests, the formation energies of CoSb, Co₂P, Zr₂Co, HfCo₂, FeGe, FeSi and Cr₃Si lay about 0.1 to 0.2 eV per atom above measured ones, but those of Pt's alloys with Cr or Fe (CrPt₃, FePt, FePt₃ and Fe₃Pt) lay about as far below.", "r²SCAN can give a metal moments that are too large, or that the real one lacks, and can choose the wrong order."], "caution": "Some of these results are doubtful; see the notes after them.", "structure": {"cell": {"a": 4.511, "c": 3.188}, "sites": [["Hf", "1a", 0, 0, 0], ["Zr", "1c", 0.5, 0.5, 0], ["Co", "2e", 0, 0.5, 0.5]], "relaxed_in": "r²SCAN", "before_relaxation": {"source": "a calculated one from the Alexandria database", "space_group": "P4/mmm", "cell": {"a": 4.457, "c": 3.216}, "sites": [["Hf", "1a", 0, 0, 0], ["Zr", "1c", 0.5, 0.5, 0], ["Co", "2e", 0, 0.5, 0.5]]}}, "values": {"formation_energy_eV_per_atom": -0.362, "energy_above_hull_meV_per_atom": 3, "cohesive_energy_eV_per_atom": 5.74, "band_gap_eV": 0.0, "states_at_fermi_level_per_eV_per_atom": 0.45, "unenhanced_sommerfeld_coefficient_mJ_per_K2_per_mol_of_atoms": 1.05, "density_g_per_cm3": 9.92, "volume_Å3_per_atom": 16.22, "magnetic_order": "ferromagnetic", "kind_of_order_is_decided_in_this_method": true, "net_moment_μB_per_formula_unit": 1.95, "formation_energy_with_spin_orbit_eV_per_atom": -0.367, "band_gap_with_spin_orbit_eV": 0.0, "states_at_fermi_level_with_spin_orbit_per_eV_per_atom": 0.44, "dimensions_of_bonding": 3, "is_polar": false, "nearest_neighbours_Å": {"Hf–Co": 2.76, "Zr–Co": 2.76}, "neighbours": {"Hf": "8 Co at 2.76 Å, 2 Hf at 3.19 Å and 4 Zr at 3.19 Å", "Zr": "8 Co at 2.76 Å, 2 Zr at 3.19 Å and 4 Hf at 3.19 Å", "Co": "4 Hf at 2.76 Å, 4 Zr at 2.76 Å and 6 Co at 3.19 Å"}, "lowest_mixture_of_other_formulas": [{"formula": "HfCo", "space_group": "Pm-3m", "share_of_atoms": 0.5, "formation_energy_eV_per_atom": -0.412, "structure_is_from": "the Materials Project"}, {"formula": "ZrCo", "space_group": "Pm-3m", "share_of_atoms": 0.5, "formation_energy_eV_per_atom": -0.318, "structure_is_from": "the Materials Project"}], "energy_above_that_mixture_meV_per_atom": 3}, "notes_on_the_results": {"notes": ["Another structure of this formula, one from the Materials Project in space group Fm-3m, is level with the crystal, and has nearly the same volume."]}, "run_times": {"relaxation_and_ground_state": ["The learned potential PET-OMat, first guess at the structure, which DFT may not use (4 atoms): 6 s on 4 vCPUs (AMD EPYC).", "r²SCAN single point, 14 runs: from 5 s (4 atoms, 175 k-points, spin-polarised) to 42 s (16 atoms, 128 k-points, spin-polarised, light settings) on 4 vCPUs (Intel Xeon), summing to 4.6 min.", "r²SCAN single point, 2 runs (spin-polarised): 8 s (8 atoms, 640 k-points) and 31 s (16 atoms, 864 k-points) on 16 vCPUs (AMD EPYC).", "r²SCAN relaxation (4 atoms, 588 k-points, spin-polarised, 5 steps): 15 s on 4 vCPUs (Intel Xeon).", "r²SCAN relaxation, 6 runs (spin-polarised): from 7 s (8 atoms, 256 k-points, 5 steps) to 1.9 min (16 atoms, 864 k-points, 4 steps) on 16 vCPUs, summing to 3.9 min.", "r²SCAN single point with band energies (4 atoms, 3,456 k-points, bands at 312 k-points, spin-polarised): 19 s on 16 vCPUs (Intel Xeon).", "r²SCAN single point with density of states (4 atoms, 2,662 k-points, spin-polarised): 22 s on 16 vCPUs (Intel Xeon).", "r²SCAN+SOC single point with density of states (4 atoms, 2,662 k-points): 24 s on 16 vCPUs (Intel Xeon).", "Together these used 1.8 vCPU-hours."]}}